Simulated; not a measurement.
{"formula": "OsAl", "space_group": "Pm-3m", "property": "optical response and colour of a metal", "method": {"name": "r²SCAN", "program": "dft", "known_error": "In our tests on 21 metals, its reflectance near 633 nm missed the measured one by 4 percentage points in the median, but by 19 to 28 in copper, TiN and AuAl₂, and in an earlier test by 38 in VN."}, "notes": ["The spectrum is that of independent particles, without local fields or spin–orbit coupling. The free electrons' damping isn't calculated, but taken as 0.1 eV. The transitions between bands are smeared by 0.1 eV, and their lifetimes, which would smooth peaks and dips, are left out.", "A reflectance is a flat surface's at normal incidence, and the colour is that of its mirror reflection in daylight. They and ε are means over polarisations. The film is free-standing and has that mean ε, and the sunlight is AM1.5G. The sphere is far smaller than the wavelength, and a value for a range is a mean over photon energy. The dip is the lowest clear local minimum from 390 to 750 nm, and its place is only rough.", "The lowest plasmon is taken as the first energy at which ε₁ rises through zero with an ε₂ under 2, or under 5 if that zero is sharp. The strongest peak of energy loss can lie far higher."], "structure": {"cell": {"a": 2.997}, "sites": [["Os", "1a", 0, 0, 0], ["Al", "1b", 0.5, 0.5, 0.5]], "relaxed_in": "r²SCAN", "starting_structure": "a calculated one from the Materials Project"}, "values": {"unscreened_plasma_energy_of_free_electrons_eV": 8.6, "lowest_plasmon_eV": 2.46, "interband_onset_eV": null, "width_of_clear_window_above_plasmon_eV": 0.0, "reflectance_percent": {"450 nm": 18, "550 nm": 69, "633 nm": 87, "650 nm": 89}, "permittivity_at_633_nm": {"ε1": -9.6, "ε2": 2.3}, "dip_in_reflectance": {"wavelength_nm": 480, "reflectance_percent": 12}, "interband_ε2": {"0.5 eV": 14, "0.75 eV": 4.9, "1 eV": 2.8, "1.25 eV": 2.1, "1.5 eV": 1.8, "2 eV": 1.3, "3 eV": 5.4, "5 eV": 11}, "plasmonic_quality_−ε1/ε2_at_633_nm": 4.2, "colour_CIELAB": {"L*": 84, "a*": 11, "b*": 58, "C*": 59}, "sunlight_absorbed_by_an_opaque_piece_percent": 24, "daylight_through_a_10_nm_film_percent": 75, "absorption_of_a_small_sphere_in_water_um2_per_um3": {"400 to 700 nm": 32, "700 to 1350 nm": 1.2}, "mean_interband_ε2_from_800_to_2500_nm": 4.0}, "ground_state": {"method": "r²SCAN", "program": "dft", "energy_above_hull_meV_per_atom": 30, "magnetic_order": "none"}, "notes_on_the_results": {"notes": ["With the transitions between bands, the lowest plasmon lies at 2.46 eV, where the mean ε₁ rises through zero and ε₂, with the free electrons' part, is 1.9.", "Up to 8 eV, the mean ε₂ of the transitions between bands has a local peak of 15 at 4.4 eV. It is already over 1 at 0.3 eV, the lowest energy that is looked at, so no onset is given. It is over 1 at the plasmon, so no clear window, in which it would stay under 1, opens there.", "Between 0.5 and 5 eV, a small sphere of it in water absorbs with its most prominent peak at 2.26 eV, where its cross-section for each volume is 134 μm² per μm³ and ε is −3.5 + 1.8i. The sphere's plasmon needs ε₁ near −3.5 and a small ε₂."]}, "run_times": {"this_property": ["r²SCAN single point with independent-particle optics (2 atoms, 2,000 k-points, 15 empty bands): 18 s on 4 vCPUs (AMD EPYC)."]}}